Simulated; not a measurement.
{"formula": "Ag2PbRuCl8", "space_group": "P-1", "property": "refractive index and optical absorption", "method": {"name": "r²SCAN+rVV10 by independent particles, moved to HSE06's gap, without excitons, local fields, phonons or spin–orbit coupling", "program": "dft", "known_error": "We have no test on magnets, and in our tests on 54 other crystals with direct gaps over 1.2 eV, it missed the refractive index measured below the gap by 3% on average."}, "notes": ["Spin–orbit coupling, which is left out, may change the gap and this spectrum.", "The onsets share the error of HSE06's gap. In our one test on a magnet of a 4d or 5d metal HSE06's gap was about 2 eV wider than the measured one, and in 44 magnetic insulators of 3d metals it missed by 0.7 eV on average.", "The remaining notes are on the crystal's structure and ground state.", "Without a U, the gap in r²SCAN+rVV10 of a compound with moments on an open d shell can be several times too narrow.", "The magnetic orders were compared without spin–orbit coupling, which is strong on Ru, and can change which is lowest.", "r²SCAN+rVV10 can choose the wrong magnetic order, or give one to a crystal that really has none."], "caution": "Some of these results are doubtful; see the notes after them.", "values": {"refractive_index_at_long_wavelengths": 2.81, "electronic_permittivity": 7.92, "refractive_index_at_589_nm": 1.85, "refractive_index_at_589_nm_by_polarisation": {"at 16° from c": 1.46, "at 41° from a": 1.97, "at 47° from b": 2.07}, "birefringence_at_long_wavelengths": 0.741, "birefringence_at_589_nm": 0.615, "abbe_number": null, "onset_of_direct_absorption_at_1_per_μm_eV": 0.9, "onset_above_band_gap_eV": 0.0, "onset_of_direct_absorption_at_10_per_μm_eV": 0.94, "direct_absorption_at_589_nm_per_μm": 11, "efficiency_of_an_ideal_solar_cell_0.5_μm_thick_by_direct_absorption_percent": 29.6}, "structure": {"cell": {"a": 6.356, "b": 6.137, "c": 8.111, "alpha": 66.6, "beta": 87.78, "gamma": 78.8}, "sites": [["Ag", "2i", 0.4735, 0.2484, 0.2249], ["Pb", "1a", 0, 0, 0], ["Ru", "1b", 0, 0, 0.5], ["Cl", "2i", 0.0308, 0.2984, 0.2095], ["Cl", "2i", 0.1389, 0.2198, 0.6332], ["Cl", "2i", 0.3438, 0.8047, 0.4806], ["Cl", "2i", 0.4268, 0.7282, 0.0883]], "relaxed_in": "r²SCAN+rVV10", "starting_structure": "a calculated one from the Alexandria database"}, "ground_state": {"method": "r²SCAN+rVV10", "program": "dft", "energy_above_hull_meV_per_atom": 40, "magnetic_order": "antiferromagnetic"}, "notes_on_the_results": {"notes": ["Every transition is moved up by 0.62 eV, which makes the least direct gap 0.90 eV, as in HSE06. That is also its band gap.", "The transition across r²SCAN+rVV10's least direct gap is weak: its Kane energy 2|p|²/m is 0.14 eV, as a mean over polarisations. No transition at that point up to 3.0 eV higher has a mean Kane energy of 1 eV. But absorption is strong just above that gap, so the transition across the least direct gap doesn't describe the edge.", "The polarisations' onsets lie close together: their spread, from where one reaches 1 per μm to where all do, is 0.04 eV.", "Up to 8 eV, the mean ε₂, smoothed by 0.1 eV, has peaks of 10 at 1.1 eV and 5.0 at 6.2 eV.", "Light of 589 nm lies above the direct gap, so the index there is the real part of a complex one, which we haven't tested and which can change fast with the wavelength. The mean index doesn't rise from 656 nm to 486, where it is 2.02 and 2.01, so it has no Abbe number.", "Sunlight (AM1.5G) offers 52.1 mA/cm² above the band gap of 0.90 eV, of which a film 500 nm thick on a mirror, with no reflection at its front, absorbs 52.1. With only the radiative loss of a perfect absorber with that gap, a film's efficiency would be 29.6%. That is as uncertain as the absorption near the edge.", "The shift exceeds the gap that it corrects, so the strength of the absorption near the edge is uncertain. Where that absorption is strong, the index is uncertain too, even at long wavelengths. In a magnet one shift for all transitions is crude, and those within an ion's own shell, which colour many such crystals, are missing. With Pb, spin–orbit coupling could lower the edge by anything from almost nothing to about 1.2 eV, and no value from this spectrum is corrected for that. If p, d or f levels of Pb form a band edge, spin–orbit coupling mixes them, which can brighten a weak or forbidden transition, though not one that parity forbids.", "The remaining notes are on the crystal's structure and ground state.", "The crystal's relaxation moved far from the starting structure."]}, "run_times": {"this_property": ["HSE06 single point with band energies, 3 runs (24 atoms, 18 k-points, bands at 7 k-points, spin-polarised): 64 s to 2.2 min each on 32 vCPUs (Intel Xeon), summing to 4.4 min.", "PBEsol+U single point, 4 runs (24 atoms, 6 k-points, spin-polarised): 15 to 19 s each on 4 vCPUs (Intel Xeon), summing to 71 s.", "PBEsol+U search for the lowest filling of the orbitals (24 atoms, 6 k-points, spin-polarised, light settings): 3.1 min on 4 vCPUs (Intel Xeon).", "r²SCAN+rVV10 single point with independent-particle optics (24 atoms, 168 k-points, 84-point k-mesh for the optics, 239 bands, k·p interpolation between the k-points, spin-polarised): 5.0 min on 16 vCPUs (Intel Xeon).", "r²SCAN+rVV10 single point with independent-particle optics (24 atoms, 168 k-points, 1 k-point for the optics, 40 empty bands, spin-polarised): 74 s on 16 vCPUs (AMD EPYC).", "Together these used 4.3 vCPU-hours."]}}